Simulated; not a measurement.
{"formula": "Ca2PtO4", "space_group": "Cmmm", "property": "lattice thermal conductivity", "of": {"temperature_K": 600}, "method": {"name": "the phonons' Boltzmann equation with three-phonon, four-phonon and isotope scattering, and wave-like tunnelling between branches, on forces from r²SCAN", "program": "The DFT code, phono3py 4.13 and FourPhonon 1.3, with our own scripts for the force constants", "known_error": "In our test of r²SCAN near 300 K on 44 crystals that are bonded in three dimensions, it lay typically 13% above single crystals' measured values and 50% above polycrystals', and one in ten was off by a factor of 2."}, "notes": ["The conductivity is a mean over directions, for the perfect lattice as it is at 0 K, whether or not that survives to this temperature.", "The force constants were fitted to the forces in 148 randomly displaced supercells, with Born charges found by perturbation theory with r²SCAN.", "The strongest bonds set the cubic forces' share, which says little of a loosely held atom.", "The carriers' medians are weighted by the heat that each mode carries, and that of the free path needn't be the product of the other two. These medians follow whichever modes still carry the heat, so more scattering can raise them.", "The carriers' speed along a direction is only its part that way, and the figures that name no direction are of the mean.", "Branches are counted from the lowest at each wavevector.", "The phonons' mesh has 1,530 wavevectors, and a listed mode's share of the heat is that of all its equivalent wavevectors together. The modes nearest Γ also stand for the longer waves that the mesh misses, so their shares, and those of the lowest frequencies, depend on the mesh.", "Tunnelling between branches is in the conductivity, and is left out of the shares of the heat and of the medians.", "The crystal is taken as perfectly ordered, and any mixing of its elements on one kind of site, as in a solid solution, would usually lower the conductivity, and greatly if their masses differ widely.", "An element's sites are numbered in the order in which the structure lists them.", "Wavevectors q are in the reciprocal axes of the conventional cell. After ≡ comes the shortest equivalent one.", "The values leave out spin–orbit coupling.", "The remaining notes are on the crystal's structure and ground state.", "In our tests on compounds of Rh, Ir, Pd, Pt or Au with oxygen or a halogen, the gap in r²SCAN was typically 30 to 50% narrower than HSE06's, which may itself be too wide."], "caution": "The crystal's structure or ground state is in some doubt; see the notes after the results.", "structure": {"cell": {"a": 6.782, "b": 9.212, "c": 3.229}, "sites": [["Ca", "4e", 0.25, 0.25, 0], ["Pt", "2c", 0.5, 0, 0.5], ["O", "4g", 0.3115, 0, 0], ["O", "4j", 0, 0.2759, 0.5]], "relaxed_in": "r²SCAN", "starting_structure": "a calculated one, made by putting other elements into a structure from the Materials Project or the Crystallography Open Database and relaxing it with the learned potential PET-OMat"}, "values": {"conductivity_W_per_m_K": 10, "conductivity_by_axis_W_per_m_K": {"a": 6.5, "b": 5.9, "c": 19}, "isotopically_pure_conductivity_W_per_m_K": 11, "conductivity_in_100_nm_grains_W_per_m_K": 7.6, "conductivity_by_axis_within_one_100_nm_grain_W_per_m_K": {"a": 4.5, "b": 4.0, "c": 14}, "frequency_below_which_heat_is_carried_in_100_nm_grains_cm-1": {"50%": 124, "90%": 254}, "percent_of_heat_by_the_lowest_three_branches_in_100_nm_grains": 62, "lattice_thermal_diffusivity_mm2_per_s": 3.9, "isochoric_heat_capacity_MJ_per_m3_K": 2.69, "heat_carriers": {"median_free_path_nm": 22, "median_speed_km_per_s": 3.2, "median_lifetime_ps": 7.0, "percent_of_heat_capacity_that_carries_half_the_heat": 2.7}, "heat_carriers_along_the_best_direction": {"median_speed_km_per_s": 3.3, "median_lifetime_ps": 6.4, "percent_of_heat_capacity_that_carries_half_the_heat": 2.0}, "heat_carriers_along_the_worst_direction": {"median_speed_km_per_s": 2.2, "median_lifetime_ps": 9.2, "percent_of_heat_capacity_that_carries_half_the_heat": 0.61}, "frequency_below_which_heat_is_carried_cm-1": {"50%": 96, "90%": 222}, "percent_of_heat_by_frequency_cm-1": {"0 to 50": 24, "50 to 100": 28, "100 to 150": 22, "150 to 200": 13, "200 to 250": 6, "250 to 300": 2, "300 to 350": 1, "over 350": 4}, "percent_of_heat_by_branch": {"1": 22, "2": 21, "3": 28, "4": 9, "5": 6, "6": 3, "7 to 21": 11}, "modes_that_carry_the_most_heat": [{"branch": 3, "at": "q = (0, 0, 1/17)", "equivalent_wavevectors": 2, "frequency_cm-1": 44, "speed_km_per_s": 7.0, "lifetime_ps": 59, "percent_of_heat": 2.7}, {"branch": 1, "at": "q = (0, 1/5, 0)", "equivalent_wavevectors": 2, "frequency_cm-1": 17, "speed_km_per_s": 2.4, "lifetime_ps": 270, "percent_of_heat": 1.9}, {"branch": 3, "at": "q = (1/9, 0, 0)", "equivalent_wavevectors": 2, "frequency_cm-1": 28, "speed_km_per_s": 4.9, "lifetime_ps": 84, "percent_of_heat": 1.6}, {"branch": 1, "at": "q = (1/9, 0, 0)", "equivalent_wavevectors": 2, "frequency_cm-1": 14, "speed_km_per_s": 2.6, "lifetime_ps": 290, "percent_of_heat": 1.5}, {"branch": 1, "at": "q = (0, 0, 1/17)", "equivalent_wavevectors": 2, "frequency_cm-1": 14, "speed_km_per_s": 2.4, "lifetime_ps": 270, "percent_of_heat": 1.4}, {"branch": 1, "at": "q = (1/9, 0, 1/17)", "equivalent_wavevectors": 4, "frequency_cm-1": 20, "speed_km_per_s": 2.5, "lifetime_ps": 150, "percent_of_heat": 1.4}, {"branch": 3, "at": "q = (0, 1/5, 1/17)", "equivalent_wavevectors": 4, "frequency_cm-1": 53, "speed_km_per_s": 5.5, "lifetime_ps": 26, "percent_of_heat": 1.4}, {"branch": 3, "at": "q = (1/9, 0, 1/17)", "equivalent_wavevectors": 4, "frequency_cm-1": 49, "speed_km_per_s": 6.2, "lifetime_ps": 22, "percent_of_heat": 1.3}], "heat_capacity_weighted_anharmonic_linewidth_percent_of_frequency": 2.4, "cubic_forces_at_classical_thermal_displacements_percent_of_harmonic": 23, "four_phonon_percent_of_heat_carrying_phonons_scattering": 10, "tunnelling_percent_of_conductivity": 3}, "ground_state": {"method": "r²SCAN", "program": "dft", "energy_above_hull_meV_per_atom": 6, "magnetic_order": "none"}, "notes_on_the_results": {"notes": ["The conductivity would be 13% higher without four-phonon scattering, and unchanged in the relaxation-time approximation.", "Our own correction for the longest sound waves, which phono3py's mesh samples poorly, gives 8% of the conductivity.", "The grains' walls are taken to scatter every phonon. The conductivity in grains includes 0.31 W/(m K) of tunnelling, which was calculated again with the walls' scattering added to the modes' widths. The values by axis within one grain include tunnelling.", "By the fitted force constants, the lowest optical mode at Γ is 120 cm⁻¹, moving the atoms mostly along a, with 67% of its kinetic energy on Ca and 23% on Pt; and the lowest mode of the waves that double the cell, at the zone-boundary point q = (1, 0, 0) ≡ (0, 1, 0), is 23 cm⁻¹, with 78% of its kinetic energy on Ca and 22% on O (17% on O2). Under 40 cm⁻¹ the fit can be off by tens of cm⁻¹, and can hide a weak instability. A mode can be low because its atoms are heavy, so these shares needn't show which atom is held most loosely.", "A separate calculation of its harmonic spectrum, by frozen waves, found no imaginary mode at its own wavevectors.", "The remaining notes are on the crystal's structure and ground state.", "The crystal lies 6 meV per atom above another structure of this formula, one from OQMD in space group Pbam."]}, "run_times": {"this_property": ["Drawing of randomly displaced supercells: 1 s on 4 vCPUs (AMD EPYC).", "r²SCAN single point, 142 runs: from 5 s (21 atoms, 15 k-points) to 37 s (35 atoms, 15 k-points) on 4 vCPUs, summing to 39 min.", "r²SCAN single point, 10 runs: from 6 s (35 atoms, 18 k-points) to 17 s (35 atoms, 36 k-points) on 16 vCPUs, summing to 1.7 min.", "r²SCAN DFPT permittivity and Born charges with their ground state (7 atoms, 144 k-points, further k-points of its own for the field's response): 9 s on 16 vCPUs (AMD EPYC).", "phono3py and FourPhonon, phonon Boltzmann transport with three-phonon scattering and randomly sampled four-phonon processes, after a fit of force constants to given forces (7 atoms, 1,530 three-phonon q-points): 4.9 min on 16 vCPUs (AMD EPYC).", "Together these used 4.4 vCPU-hours."]}}